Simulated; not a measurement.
{"formula": "ScF3", "space_group": "Pm-3m", "property": "the elastic constants, and the bulk, shear and Young's moduli", "method": {"name": "small strains, starting from the crystal as relaxed in r²SCAN", "program": "our DFT code", "run_in": "r²SCAN", "as_run": ["Our DFT code strained the relaxed crystal, in r²SCAN."], "in_general": "The cell is strained slightly along each independent direction, its atoms are relaxed, and the elastic constants are read from the stresses, in the ground state's own method and magnetic order. The moduli are Hill's means for a dense polycrystal at 0 K. They say how a perfect crystal gives at first, and nothing of when it yields or breaks. Our DFT code, VASP or ABINIT gives the forces and stresses, and our own scripts fit the constants to them. Outside our DFT code they also relax the atoms, and they correct VASP's stress for its cutoff."}, "notes": ["Our DFT code strained the relaxed crystal, in r²SCAN."], "caution": "Some of these results are doubtful; see the notes after them.", "structure": {"cell": {"a": 4.03}, "sites": [["Sc", "1a", 0, 0, 0], ["F", "3d", 0.5, 0, 0]], "relaxed_in": "r²SCAN", "starting_structure": "a measured one from the Crystallography Open Database"}, "values": {"bulk_modulus_in_GPa": 99, "shear_modulus_in_GPa": 44, "Young's_modulus_in_GPa": 115}, "notes_on_the_results": {"notes": ["Elastic constants in GPa (atoms relaxed under strains of about 1%): C₁₁ = 258, C₁₂ = 18.8, C₄₄ = 18.9.", "A polycrystal, by Hill's mean: bulk modulus 98.6 GPa, shear modulus 43.8 GPa, Young's modulus 115 GPa, Poisson's ratio 0.31. The crystal is so anisotropic that the mean is only a rough guide, since Reuss's and Voigt's bounds put the shear modulus between 28.5 and 59.2 GPa."]}, "run_times": {"this_calculation": ["Our DFT code, r²SCAN relaxation in a fixed cell for the elastic constants, 2 runs (4 atoms, 7×7×7 k-mesh, 1 step): 4 s each on 4 vCPUs (Intel Xeon)."]}}